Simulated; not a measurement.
{"formula": "Eu", "space_group": "Cmme", "property": "relaxed structure and ground state", "method": {"name": "r²SCAN0", "program": "dft", "in_general": "The crystal is relaxed with density functional theory in a plane-wave PAW code, using r²SCAN0, a hybrid of r²SCAN with a quarter of exact exchange, with spin. DFT starts from a learned potential's guess (PET-MAD or PET-OMat) where that lies near the starting structure, and from the starting structure too where the guess goes far. A few collinear magnetic orders are tried wherever a moment survives, and the relaxation keeps the starting symmetry unless such an order lowers it. All this is at 0 K, for perfectly ordered crystals, without zero-point energy, spin–orbit coupling, a Hubbard U or long-range dispersion forces. Here r²SCAN relaxes each crystal first and searches its magnetic orders. r²SCAN0 then relaxes it again on a coarser k-mesh, and its energy is corrected to the usual mesh by the change that r²SCAN shows between the two. In HSE06, where we tested it, that leaves an error of about 2 meV per atom in an insulator, and up to 20 in a metal. Where both functionals give a crystal no moments and a gap of over 0.15 eV, and r²SCAN shows that the coarser mesh displaces its structure, that is corrected in the same way."}, "notes": ["Eu's 4f electrons are in the valence. Functionals often place such levels poorly, and we haven't tested r²SCAN0 on them.", "r²SCAN0 began from r²SCAN's result, and ran on a coarser k-mesh. Its energy is corrected to the usual mesh by the change that r²SCAN shows between the two, which in a metal leaves it uncertain by 5 to 20 meV per atom."], "structure": {"cell": {"a": 4.778, "b": 6.409, "c": 6.413}, "sites": [["Eu", "4g", 0, 0.25, 0.2354]], "relaxed_in": "r²SCAN0", "starting_structure": "a measured one from the Crystallography Open Database", "before_relaxation": {"space_group": "Im-3m", "cell": {"a": 4.551}, "sites": [["Eu", "2a", 0, 0, 0]]}}, "values": {"volume_Å3_per_atom": 49.09, "density_g_per_cm3": 5.14, "formation_energy_eV_per_atom": 0.0, "band_gap_eV": 0.0, "magnetic_order": "antiferromagnetic", "net_spin_moment_μB_per_formula_unit": 0.0, "largest_atomic_spin_moment_μB": 7.35}, "measured": ["Measured at 5 K, in space group Im-3m: a = 4.551 Å (Wyckoff, Crystal Structures, volume 1, 1963; COD 9008534). The relaxed volume is 4.2% larger. The relaxed crystal is less symmetric than the measured one: its cell's shape differs by strains of up to 3.5%, and its atoms are displaced by up to 0.09 Å. The measured crystal has half as many atoms in its primitive cell."], "notes_on_the_results": {"notes": ["Relaxed Eu: space group Cmme, 2 atoms in the primitive cell, 49.09 Å³ per atom, 5.14 g/cm³", "The crystal began in space group Im-3m with 1 atom in the primitive cell, and lost some of that symmetry.", "Neighbours: Eu has 14 Eu at 3.85 to 4.78 Å.", "Formation energy: 0.000 eV per atom, from distorted bcc Eu (space group Cmme, antiferromagnetic in the lowest state that our search found in r²SCAN0).", "Magnetism: antiferromagnetic, with no net moment. Spins are parallel out to 4.00 Å, and opposed in all of the Eu–Eu pairs at 4.15 Å and in none at 4.40 Å. The spins form (001) layers 3.0 to 3.4 Å apart, two up and two down. The moments within atomic spheres, whose radii are about 0.4 of each atom's shortest bond and so grow with it, are Eu ±7.35 μB. This order is the lowest that a search in r²SCAN found from five collinear starts. In r²SCAN itself, the best order with opposed spins lies 56 meV per Eu below parallel spins.", "r²SCAN had relaxed the crystal to 43.26 Å³ per atom.", "Band gap (r²SCAN0): none, so it is a metal."]}, "run_times": {"this_calculation": ["The learned potential PET-OMat, first guess at the structure, which DFT may not use (1 atom): 11 s on 4 vCPUs (AMD EPYC).", "r²SCAN single point, 10 runs (spin-polarised): from 4 s (1 atom, 6×6×6 k-mesh) to 56 s (4 atoms, 432 k-points, light settings) on 4 vCPUs, summing to 4.0 min.", "r²SCAN single point (4 atoms, 1,176 k-points, spin-polarised): 24 s on 16 vCPUs (AMD EPYC).", "r²SCAN relaxation, 2 runs (1 atom, spin-polarised): 38 s (17×17×17 k-mesh, 4 steps) and 52 s (13×13×13 k-mesh, 7 steps) on 4 vCPUs (Intel Xeon).", "r²SCAN relaxation, 5 runs (spin-polarised): from 15 s (2 atoms, 960 k-points, 4 steps) to 79 s (4 atoms, 1,440 k-points, 6 steps) on 16 vCPUs, summing to 4.5 min.", "r²SCAN0 single point, 2 runs (4 atoms, 432 k-points, spin-polarised): 5.2 to 5.6 min each on 32 vCPUs (AMD EPYC).", "r²SCAN0 single point, 2 runs (1 atom, 12×12×12 k-mesh, spin-polarised): 69 s to 1.8 min each on 16 vCPUs.", "PBEsol+U single point, 4 runs (spin-polarised): from 1 s (1 atom, 4×4×4 k-mesh) to 4 s (4 atoms, 16 k-points) on 4 vCPUs (AMD EPYC), summing to 10 s.", "PBEsol+U search for the lowest filling of the orbitals, 2 runs (spin-polarised, light settings): 2 s (1 atom, 4×4×4 k-mesh) and 6 s (4 atoms, 16 k-points) on 4 vCPUs (AMD EPYC).", "r²SCAN0 relaxation (4 atoms, 432 k-points, spin-polarised, 8 steps): 33 min on 32 vCPUs (AMD EPYC).", "r²SCAN0 relaxation, with its SCF unconverged, 2 runs (1 atom, 12×12×12 k-mesh, spin-polarised): 17 to 31 s each on 16 vCPUs (AMD EPYC).", "Together these used 26 vCPU-hours."]}}